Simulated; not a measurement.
{"formula": "HoFeSi", "space_group": "P4/nmm", "property": "a calculation that gave no result", "of": {"calculation": "the spins' linear response", "settings": {"transition": "Curie", "functional": "r2SCAN"}}, "method": {"name": "the spins' linear response, for the crystal as relaxed in r²SCAN", "program": "our DFT code"}, "notes": ["The remaining notes are on the crystal's structure and ground state.", "Ho is calculated as trivalent, with its 4f electrons held in the core, so their moment and levels are left out. Its PAW file is pslibrary's, regenerated with an added f projector that was set by agreement with VASP.", "r²SCAN puts the magnetic metals Cr, Fe and Co too low in energy beside many of their compounds, so one that has been made can seem unstable, most of all where that element is among its competing phases.", "r²SCAN can give a metal moments that are too large, or that the real one lacks, and can choose the wrong order."], "caution": "The crystal's structure or ground state is in some doubt; see the notes after the results.", "structure": {"origin_choice": 2, "cell": {"a": 3.913, "c": 7.06}, "sites": [["Ho", "2c", 0.25, 0.25, 0.334], ["Fe", "2a", 0.75, 0.25, 0], ["Si", "2c", 0.25, 0.25, 0.7822]], "relaxed_in": "r²SCAN", "starting_structure": "a calculated one from the Materials Project"}, "ground_state": {"method": "r²SCAN", "program": "our DFT code", "energy_above_hull_meV_per_atom": 43, "magnetic_order_without_4f_moments": "ferromagnetic"}, "notes_on_the_results": {"notes": ["The calculation in r²SCAN gave no ordering temperature. The response couldn't be completed, as happens where a moment dies on the finer mesh or the state is unstable, so there are no values.", "The remaining notes are on the crystal's structure and ground state.", "Learned potentials relaxed some other structures of this formula and put them higher, and DFT didn't calculate them, so one may still be lower."]}, "run_times": {"this_calculation": ["Our DFT code, r²SCAN single point (6 atoms, 128 k-points, spin-polarised, light settings): 9 s on 4 vCPUs (AMD EPYC).", "Our DFT code, r²SCAN single point with exchange couplings, stopped by an error (6 atoms, 1,183 k-points, spin-polarised): 97 s on 16 vCPUs (AMD EPYC).", "Together these used 26 vCPU-minutes."]}}